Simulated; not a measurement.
{"formula": "BaCr(AsO4)2", "space_group": "C2/m", "property": "relaxed structure and formation energy", "method": {"name": "r²SCAN+U (U = 1 eV on Cr)", "program": "dft", "known_error": "On oxides and halides with a U in our tests, it missed measured formation enthalpies by 0.03 eV per atom and volumes by 1% on average. Its competing phases and elements may have used one too. Put on one zero, their energies agreed within 0.13 meV per atom in nine of ten, but about one magnetic run in fifty ended in another state."}, "notes": ["A learned potential took the relaxation's first steps, and DFT finished it. No distortion of lower symmetry was looked for, except any that an order of spins or orbitals brings, so the crystal may be unstable against one.", "The hull is built from a list of measured and predicted phases of these elements, in the same method. Most of those were relaxed by a learned potential and then loosely by DFT, which in a few left the potential's cell as it was.", "The energies of the metals with a U, and of O₂, F₂ and Cl₂, each have a shift that is fitted to measured formation enthalpies.", "A label such as O1 counts that element's sites, in the structure's order.", "The formation energy is relative to bcc Ba, Cr's fitted energy, black As (not its usual form) and O₂'s fitted energy.", "Our list of phases has no other structure of this formula, so none was compared.", "Its gap is called direct or indirect in the zone of the magnetic cell, which is twice as large as the crystal's primitive cell and folds its bands.", "r²SCAN+U can choose the wrong magnetic order, or give one to a crystal that really has none."], "caution": "Some of these results are doubtful; see the notes after them.", "structure": {"cell": {"a": 8.072, "b": 5.394, "c": 7.823, "beta": 95.4}, "sites": [["Ba", "2a", 0, 0, 0], ["Cr", "2c", 0, 0, 0.5], ["As", "4i", 0.3756, 0, 0.6987], ["O", "4i", 0.229, 0, 0.5268], ["O", "4i", 0.3147, 0, 0.8955], ["O", "8j", 0.0041, 0.2442, 0.3183]], "relaxed_in": "r²SCAN+U (U = 1 eV on Cr)", "before_relaxation": {"source": "a calculated one, made by putting other elements into a structure from the Materials Project or the Crystallography Open Database and relaxing it with the learned potential PET-OMat", "space_group": "C2/m", "cell": {"a": 8.328, "b": 5.462, "c": 7.92, "beta": 94.19}, "sites": [["Ba", "2a", 0, 0, 0], ["Cr", "2c", 0, 0, 0.5], ["As", "4i", 0.3698, 0, 0.6985], ["O", "4i", 0.2269, 0, 0.5281], ["O", "4i", 0.3114, 0, 0.8987], ["O", "8j", 0.0094, 0.2433, 0.3183]]}}, "values": {"formation_energy_eV_per_atom": -2.009, "energy_above_hull_meV_per_atom": 28, "band_gap_eV": 0.72, "gap_is_direct": false, "least_direct_gap_eV": 0.76, "density_g_per_cm3": 4.58, "volume_Å3_per_atom": 14.13, "magnetic_order": "antiferromagnetic", "kind_of_order_is_decided_in_this_method": true, "net_moment_μB_per_formula_unit": 0.0, "dimensions_of_bonding": 3, "is_polar": false, "nearest_neighbours_Å": {"As–O": 1.66, "Cr–O": 1.84, "Ba–O": 2.74}, "neighbours": {"Ba": "10 O (2 at 2.74, 4 at 2.81 and 4 at 3.15 Å)", "Cr": "6 O (2 at 1.84 and 4 at 1.94 Å) [CrO₆ octahedron, angles 85 to 95°]", "As": "4 O (1 at 1.66, 2 at 1.70 and 1 at 1.71 Å) [AsO₄ tetrahedron, angles 107 to 119°]", "O1": "1 As at 1.71 Å and 1 Cr at 1.84 Å (As–O–Cr 135°)", "O2": "1 As at 1.66 Å and 3 Ba (1 at 2.74 and 2 at 3.15 Å)", "O3": "1 As at 1.70 Å, 1 Cr at 1.94 Å (As–O–Cr 131°) and 1 Ba at 2.81 Å"}, "shortest_distances_of_other_pairs_Å": {"Ba–Cr": 3.91}, "lowest_mixture_of_other_formulas": [{"formula": "BaAs2O6", "space_group": "P6_3/mcm", "share_of_atoms": 0.6, "formation_energy_eV_per_atom": -2.014, "structure_is_by_analogy": true}, {"formula": "Cr2AsO6", "space_group": "P2_1", "share_of_atoms": 0.3, "formation_energy_eV_per_atom": -1.924, "structure_is_from": "our own calculations"}, {"formula": "BaCrO4", "space_group": "Pnma", "share_of_atoms": 0.1, "formation_energy_eV_per_atom": -2.51, "structure_is_from": "the Materials Project"}], "energy_above_that_mixture_meV_per_atom": 28}, "notes_on_the_results": {"notes": ["Through its 10 O, Ba shares edges with 6 Ba, 2 Cr and 4 As, and corners with 2 As. Through its 6 O, Cr shares edges with 2 Ba, and corners with 6 As. Through its 4 O, As shares edges with 2 Ba, and corners with 1 Ba and 3 Cr.", "The relaxed crystal is itself among the listed phases, one from Alexandria.", "Occupations of the d shells' natural orbitals, out of 1 for each spin, with U = 1 eV on Cr: Cr, majority 0.97, 0.96, 0.40, 0.38, 0.35 and minority 0.32, 0.29, 0.19, 0.14, 0.11.", "The electrons with a U may settle in several states, and this is the lowest that a search found in this cell.", "In our tests on oxides of tetravalent or pentavalent Cr, so narrow a gap in r²SCAN with a U was typically a quarter of HSE06's. So it may be several times too narrow, though the only one that we could set against measurement was too wide."]}, "run_times": {"relaxation_and_ground_state": ["The learned potential PET-OMat, first guess at the structure, which DFT may not use (12 atoms): 14 s on 4 vCPUs (AMD EPYC).", "r²SCAN+U single point, 10 runs: from 14 s (12 atoms, 63 k-points, spin-polarised) to 38 s (24 atoms, 16 k-points, spin-polarised, light settings) on 4 vCPUs (AMD EPYC), summing to 3.4 min.", "r²SCAN+U single point, 13 runs (spin-polarised): from 9 s (24 atoms, 60 k-points, light settings) to 34 s (24 atoms, 120 k-points) on 16 vCPUs, summing to 3.4 min.", "r²SCAN+U search for the lowest filling of the orbitals, 2 runs (spin-polarised, light settings): 20 s (24 atoms, 12 k-points) and 52 s (12 atoms, 18 k-points) on 4 vCPUs (AMD EPYC).", "r²SCAN+U relaxation (12 atoms, 108 k-points, spin-polarised, 7 steps): 30 s on 16 vCPUs (AMD EPYC).", "r²SCAN+U single point with band energies, 3 runs (24 atoms, 120 k-points, spin-polarised): from 36 s (bands at 15 k-points) to 75 s (bands at 215 k-points) on 16 vCPUs (AMD EPYC), summing to 2.5 min.", "Together these used 2.0 vCPU-hours."]}}